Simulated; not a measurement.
{"formula": "ZrV2", "space_group": "P6_3/mmc", "property": "phonon-limited electrical resistivity", "method": {"name": "An attempt at harmonic phonons and their coupling to the electrons by linear response in r²SCAN, without spin–orbit coupling", "program": "dft", "known_error": "In our tests, several metals that have been made had an imaginary phonon in PBEsol, and of the 48 that didn't, three had one in r²SCAN."}, "notes": ["The run wasn't on the structure given, but on the one to which it relaxes again in r²SCAN without moments.", "The remaining notes are on the crystal's structure and ground state.", "r²SCAN can give a metal moments that are too large, or that the real one lacks, and can choose the wrong order."], "caution": "The crystal's structure or ground state is in some doubt; see the notes after the results.", "values": {"resistivity_300K_microohm_cm": null}, "structure": {"cell": {"a": 5.211, "c": 8.685}, "sites": [["Zr", "4f", "1/3", "2/3", 0.0649], ["V", "2a", 0, 0, 0], ["V", "6h", 0.8329, 0.6658, 0.25]], "relaxed_in": "r²SCAN", "starting_structure": "a calculated one from the Materials Project"}, "ground_state": {"method": "r²SCAN", "program": "dft", "energy_above_hull_meV_per_atom": 48, "magnetic_order": "ferrimagnetic", "kind_of_order_is_decided_in_this_method": false}, "notes_on_the_results": {"notes": ["No value is given. The ground state has moments, which a run in PBEsol didn't keep, and this calculation is of the crystal without them.", "In r²SCAN it has an imaginary harmonic phonon, of 3.8i meV at q = (0.33, 0, 0) in the reciprocal axes of the cell that is given. The crystal may distort, or be held by its atoms' own motion, or the functional may be wrong. A mode this small can also come from too few k-points. In that phonon, V has 69% of the atoms' mean square displacement and Zr 31%. That displacement is 100% along c. Of the mean square motion between V and its nearest neighbours (V), 25% is along the bonds and the rest across them.", "The remaining notes are on the crystal's structure and ground state.", "The magnetic order is undecided, since the lowest states are too close to rank with confidence."]}, "run_times": {"this_property": ["r²SCAN single point, 2 runs (12 atoms): 5 s (75 k-points) and 15 s (600 k-points) on 4 vCPUs (AMD EPYC).", "r²SCAN relaxation (12 atoms, 245 k-points, 8 steps): 14 s on 16 vCPUs (AMD EPYC).", "r²SCAN DFPT electron–phonon coupling with its ground state, Boltzmann resistivity and Eliashberg equations, stopped early after an imaginary phonon (12 atoms, 144 k-points, 18-point q-mesh): 3.9 min on 60 vCPUs (Intel Xeon).", "Together these used 4.0 vCPU-hours."]}}